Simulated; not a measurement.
{"material": "amorphous As₃₅Se₄₅S₂₀", "family": "infrared chalcogenide glasses", "design": {"base": "Se", "second": "As", "second_percent": 35, "third": "S", "third_percent": 20, "fourth": null, "fourth_percent": 0}, "nominal_atomic_percent": {"As": 35.0, "S": 20.0, "Se": 45.0}, "method": "A learned potential (a NEP) cooled 6 melts of about 100 atoms (starting temperature 1200 K) at 0.7 K/ps, under 0.3 GPa, and another, PET-MAD, annealed them. r²SCAN+rVV10 then relaxed each glass's atoms and volume at 0 K. The melts were cooled under a load, which was chosen to bring six trial glasses near their measured densities. So fast a quench leaves more disorder than a real glass has, and the composition may really crystallise or unmix. VASP then calculated the cells in r²SCAN+rVV10 at one k-point, without spin. A cell counts as relaxed if no force is over 0.15 eV/Å. A learned potential proposes how the ions follow a strain or a field, and directions in which it slides are pinned. That can leave one cell's modulus a fifth too high. The moduli are Voigt's averages, an upper bound. Neighbours are counted within 0.4 Å of the sum of their covalent radii but not across four-membered rings, and their means are over the atoms. The mean bond length averages each kind of bond's median. The formation energy is from the elements' crystals and molecules, whose runs had their own cutoff and k-meshes, with no correction. The electrons' responses are plain r²SCAN's. The spectrum is of independent electrons on a finer mesh, with the empty bands raised by HSE06's shift. Tauc's line is fitted where α is 100,000 to 400,000 per cm. The index is at 1550 nm, from that spectrum alone. The index leaves out the defects' absorption, below the Tauc gap or under 0.25 eV in r²SCAN. A nearly gapless cell's index can be a fifth from the others'.", "check_against_measurements": {"summary": "Against measurements on chalcogenide films and glasses, this method's mean error, and its root-mean-square error in a change, were: density 3% low and 4% (32 cases, and 1 with no value); Young's modulus 14% low and 20% (32 cases); index 7% high and 11% (18 cases); dielectric constant κ 4% high and 24% (8 cases, and 2 with no value); Tauc gap 22% low and 29% (27 cases). Over amorphous materials of all sorts, they were 1% high and 2% for 50 bond lengths, and 1% high and 13% for 53 coordination numbers. Between like materials the Tauc gap did no better than predicting no change. There were too few cases to judge dielectric constant κ. No formation energy or thermal conductivity was compared.", "properties": {"density": {"bar": "met", "least_change_taken_as_resolved": "10%"}, "Young's modulus": {"bar": "missed, with an error in a change of 20%, against a bar of 13% and 44% for predicting no change", "least_change_taken_as_resolved": "22%"}, "refractive index": {"bar": "missed, with an error in a change of 11%, against a bar of 3.5% and 22% for predicting no change", "least_change_taken_as_resolved": "13%"}, "mean bond length": {"bar": "missed, with an error in a change of 2.7% among films, against a bar of 2% and 22% for predicting no change", "least_change_taken_as_resolved": "4%"}, "mean coordination number": {"bar": "missed, with an error in a change of 13% (15% among films), against a bar of 10% and 69% for predicting no change", "least_change_taken_as_resolved": "17%"}}, "failed": {"Tauc gap, between like materials": "an error in a change of 29%, against a bar of 9% and 24% for predicting no change"}}, "remarks": ["Tauc's line is fitted to the cells' mean r²SCAN spectrum of independent electrons, raised by that much, where α is 100,000 to 400,000 cm⁻¹."], "density_g_per_cm3": {"mean": 3.954, "standard_error": 0.041, "cells": 6}, "youngs_modulus_gpa": {"mean": 14.064, "standard_error": 1.042, "cells": 6}, "refractive_index": {"mean": 2.698, "standard_error": 0.04, "cells": 4}, "static_dielectric_constant": {"mean": 10.819, "standard_error": 0.602, "cells": 4}, "tauc_gap_ev": {"mean": 1.678, "standard_error": 0.044, "cells": 4}, "mean_coordination": {"mean": 2.357, "standard_error": 0.004, "cells": 6}, "mean_bond_length_angstrom": {"mean": 2.372, "standard_error": 0.002, "cells": 6}, "formation_energy_ev_per_atom": {"mean": -0.027, "standard_error": 0.005, "cells": 6}, "reuss_lower_bound_on_youngs_modulus_gpa": 12.398, "neighbours": {"As": {"As": {"number": 0.029, "median_distance_angstrom": 2.565}, "S": {"number": 0.933, "median_distance_angstrom": 2.281}, "Se": {"number": 2.052, "median_distance_angstrom": 2.43}}, "S": {"As": {"number": 1.633, "median_distance_angstrom": 2.281}, "S": {"number": 0.133, "median_distance_angstrom": 2.038}, "Se": {"number": 0.208, "median_distance_angstrom": 2.203}}, "Se": {"As": {"number": 1.596, "median_distance_angstrom": 2.43}, "S": {"number": 0.093, "median_distance_angstrom": 2.203}, "Se": {"number": 0.326, "median_distance_angstrom": 2.352}}}, "spectrum": {"note": "Near and below the gap it includes the defect states that so fast a quench leaves.", "photon_energy_ev": [0.7, 1.2, 1.7, 2.2, 2.7, 3.2, 3.7, 4.2, 4.7], "epsilon_2": [0.0, 0.526, 0.737, 1.878, 4.283, 6.809, 8.356, 8.887, 8.709]}, "notes_on_the_results": {"remarks": ["HSE06's highest filled and lowest empty levels at Γ, which may be a defect's, lie 0.94, 1.33, 2.03, 0.93 eV apart in the cells. It puts the six levels on each side of the gap 0.54 eV further apart, on average, than r²SCAN does.", "The cells' own indices are 2.633, 2.689, 2.657, 2.811, and those cells' mean density is 3.933 g/cm³."]}, "run_times": ["melt and quench on a learned NEP in LAMMPS, and an anneal on PET-MAD-S 1.6, 6 runs (98 to 102 atoms): 1,254 to 1,806 s each on 4 vCPUs (AMD EPYC).", "r²SCAN+rVV10 relaxation in VASP, 6 runs (98 to 102 atoms): 497 to 2,151 s each on 16 vCPUs (AMD EPYC).", "r²SCAN response to a field in VASP, 4 runs (98 to 102 atoms): 1,956 to 2,791 s each on 16 vCPUs (AMD EPYC).", "r²SCAN+rVV10 force constants in VASP, 4 runs (98 to 102 atoms): 728 to 1,399 s each on 16 vCPUs (AMD EPYC).", "r²SCAN+rVV10 elastic constants in VASP, 6 runs (98 to 102 atoms): 788 to 1,705 s each on 16 vCPUs (AMD EPYC, Intel Xeon).", "HSE06 levels in VASP, 4 runs (98 to 102 atoms): 197 to 268 s each on 16 vCPUs (AMD EPYC).", "r²SCAN optical spectrum in VASP, 4 runs (98 to 102 atoms): 378 to 904 s each on 16 vCPUs (AMD EPYC, Intel Xeon)."]}